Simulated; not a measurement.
{"series": "Core levels after adsorption of NH2 on Ru(0001)", "what_changes": "how the surface is ended", "about": "These values are gathered from the members' own records, and the series may have further members that aren't given here. A pair of members is compared in the methods that have both. The methods disagree on it if two put it in opposite orders, each by more than any stated margin, and it's otherwise too close to tell if one is within that margin. Signs are counted likewise. A percentage is null where the mean size is within the margin. Agreement between methods doesn't show that they're right.", "quantities": [{"quantity": "N 1s binding energy from the Fermi level, in eV", "methods_and_checks": ["Plane-wave PAW DFT in VASP 6.6.1, as the difference of total energies with and without a core hole, corrected on a surface for the hole's periodic images. Each functional takes the same structure, which r²SCAN+rVV10 in our DFT code relaxed, mostly from a learned potential's proposal. Each element's binding energies are tied to one measured line, so the functionals' agreement on their size shows little, and it's their changes between members that test them. The runs have a frozen core, and on our test molecules r²SCAN's 2p shifts of Al, Si, P and S were on average 6 to 7% larger than all-electron PySCF's, by up to 0.6 eV, and some metals' were off by as large a share or more. A small shift whose initial- and final-state parts nearly cancel can be off by a larger one. A member with unlike atoms of an element gives the sort that its note names. Unless the quantity names an element, that atom can be of another element from one member to the next, as the one that binds comes first. Outside metals each face has its own zero, its vacuum level, so a change of binding energy between faces includes that of their potentials, and spectra wouldn't show it as it stands. Members can differ in their site and coverage, and their own records have the known errors."], "members": [{"member": "bare Ru(0001)", "note": "1s of N in NH2, bonded to 2 H, and to 2 Ru of the surface", "r²SCAN": 397.99, "RPBE": 398.06, "PBEsol": 398.13}, {"member": "Ru(0001), with a full layer of H in fcc hollows", "note": "1s of N in NH2, bonded to 2 H, and to 2 Ru of the surface", "r²SCAN": 398.11, "RPBE": 398.18, "PBEsol": 398.29}, {"member": "Ru(0001), with a quarter layer of O in hcp hollows (2×2)", "note": "1s of N in NH2, bonded to 2 H, and to 2 Ru of the surface", "r²SCAN": 397.89, "RPBE": 397.99, "PBEsol": 398.08}], "agreement": {"margin": 0.1, "all methods": {"on_each_member's_sign": {"agree": 3, "disagree": 0}, "on_each_pair's_order": {"agree": 2, "disagree": 0, "too_close_to_tell": 1}}, "RPBE against r²SCAN": {"on_each_member's_sign": {"agree": 3, "disagree": 0}, "on_each_pair's_order": {"agree": 2, "disagree": 0, "too_close_to_tell": 1}, "mean_difference": 0.08, "mean_absolute_difference_as_percent_of_the_mean_size": 0.0, "mean_absolute_difference_in_changes_between_members_as_percent_of_their_mean_size": 13.6}, "PBEsol against r²SCAN": {"on_each_member's_sign": {"agree": 3, "disagree": 0}, "on_each_pair's_order": {"agree": 2, "disagree": 0, "too_close_to_tell": 1}, "mean_difference": 0.17, "mean_absolute_difference_as_percent_of_the_mean_size": 0.0, "mean_absolute_difference_in_changes_between_members_as_percent_of_their_mean_size": 22.7}}}, {"quantity": "shift from the substrate's own line, of a surface atom that the species has changed, in eV", "methods_and_checks": ["Plane-wave PAW DFT in VASP 6.6.1, as the difference of total energies with and without a core hole, corrected on a surface for the hole's periodic images. Each functional takes the same structure, which r²SCAN+rVV10 in our DFT code relaxed, mostly from a learned potential's proposal. Each element's binding energies are tied to one measured line, so the functionals' agreement on their size shows little, and it's their changes between members that test them. The runs have a frozen core, and on our test molecules r²SCAN's 2p shifts of Al, Si, P and S were on average 6 to 7% larger than all-electron PySCF's, by up to 0.6 eV, and some metals' were off by as large a share or more. A small shift whose initial- and final-state parts nearly cancel can be off by a larger one. A member with unlike atoms of an element gives the sort that its note names. Unless the quantity names an element, that atom can be of another element from one member to the next, as the one that binds comes first. Outside metals each face has its own zero, its vacuum level, so a change of binding energy between faces includes that of their potentials, and spectra wouldn't show it as it stands. Members can differ in their site and coverage, and their own records have the known errors."], "members": [{"member": "bare Ru(0001)", "note": "3d5/2 of surface Ru bonded to 9 Ru, and to N of the species", "r²SCAN": -0.17, "RPBE": -0.16, "PBEsol": -0.15}, {"member": "Ru(0001), with a full layer of H in fcc hollows", "note": "3d5/2 of surface Ru bonded to 2 H and 9 Ru, and to N of the species", "r²SCAN": 0.0, "RPBE": 0.01, "PBEsol": -0.01}, {"member": "Ru(0001), with a quarter layer of O in hcp hollows (2×2)", "note": "3d5/2 of surface Ru bonded to 9 Ru, and to N of the species", "r²SCAN": -0.25, "RPBE": -0.23, "PBEsol": -0.21}], "agreement": {"margin": 0.1, "all methods": {"on_each_member's_sign": {"agree": 2, "disagree": 0, "too_close_to_tell": 1}, "on_each_pair's_order": {"agree": 2, "disagree": 0, "too_close_to_tell": 1}}, "RPBE against r²SCAN": {"on_each_member's_sign": {"agree": 2, "disagree": 0, "too_close_to_tell": 1}, "on_each_pair's_order": {"agree": 2, "disagree": 0, "too_close_to_tell": 1}, "mean_difference": 0.0133, "mean_absolute_difference_as_percent_of_the_mean_size": 9.5, "mean_absolute_difference_in_changes_between_members_as_percent_of_their_mean_size": 4.0}, "PBEsol against r²SCAN": {"on_each_member's_sign": {"agree": 2, "disagree": 0, "too_close_to_tell": 1}, "on_each_pair's_order": {"agree": 2, "disagree": 0, "too_close_to_tell": 1}, "mean_difference": 0.0167, "mean_absolute_difference_as_percent_of_the_mean_size": 16.7, "mean_absolute_difference_in_changes_between_members_as_percent_of_their_mean_size": 20.0}}}]}